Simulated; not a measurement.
{"formula": "Y6HfS8", "space_group": "Fm-3m", "property": "band gap", "method": {"name": "HSE06, without phonons or spin–orbit coupling", "program": "dft", "known_error": "In our tests HSE06 closed several narrow gaps, of up to 0.3 eV, and an optical one of 0.75 eV. A zero can also be false where the real crystal has a lower symmetry."}, "notes": ["The calculation keeps the crystal's symmetry, so it could miss a gap that needs orbitals or charges to order, or atoms to pair."], "values": {"band_gap_eV": 0.0}, "structure": {"cell": {"a": 10.953}, "sites": [["Y", "24d", 0, 0.25, 0.25], ["Hf", "4a", 0, 0, 0], ["S", "8c", 0.25, 0.25, 0.25], ["S", "24e", 0.2416, 0, 0]], "relaxed_in": "r²SCAN", "starting_structure": "a calculated one from the Alexandria database"}, "ground_state": {"method": "r²SCAN", "program": "dft", "energy_above_hull_meV_per_atom": 50, "band_gap_eV": 0.0, "band_gap_with_spin_orbit_eV": 0.0, "magnetic_order": "none"}, "run_times": {"this_property": ["HSE06 single point with band energies (15 atoms, 4×4×4 k-mesh, bands at 3 k-points): 33 s on 16 vCPUs (AMD EPYC)."]}}